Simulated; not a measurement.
{"material": "amorphous SiO₂/largely crystalline HfO₂ with an oxide layer of In", "family": "dipole layers between amorphous silica and largely crystalline hafnia", "design": {"dopant": "In", "codopant": null, "share": 50}, "added_cations_1e14_per_cm2": {"In": 7.26}, "method": "Learned potentials made this structure. NEP89 quenched the two films, and PET-MAD relaxed them, and then, with every mass set to 25 u, melted the middle of the stack at 5000 K, held it at 3200 K for 4.5 ps, cooled it to 1400 K in 9 ps and then to 100 K, and relaxed it. r²SCAN at 500 eV (PAW, Γ point, dipole correction) then relaxed it for up to 12 steps, towards 0.12 eV/Å. Atoms tagged 0 stayed where the potentials put them, and those tagged 2 moved as one body. The undoped stacks' and crystalline oxides' values were calculated beforehand in the DFT code, with the same PAW files. A threshold shift is the vacuum step of a blank, which is the same stack with a layer of HfO₂, less this stack's.", "check_against_measurements": "This method missed its check: for six elements, differences between mean shifts were 0.32 V off, where 0.25 was allowed and predicting no change gives 0.44. That supports a large change's direction, and not its size. The other quantities are unchecked. No measured shift was compared for In.", "limits": "There is no silicon channel, gate metal or fixed charge, and the layer was put at the interface by hand. The potentials have no explicit long-range electrostatics. PET-MAD's energies favour large dipoles more than r²SCAN's do, so it probably exaggerates differences between layers. The slab's free faces can set its gap. The melt's height is fixed by an assumed volume for each oxide, which the added thickness mostly repeats.", "note": "This is one small glass. Its step scatters from glass to glass by 0.6 to 1.2 V, depending on the layer, so only the mean of many is a prediction. A state's shares are as the DFT code divides it among the atoms, and another division would give other shares.", "zero_of_the_shifts": "The blank only adds HfO₂ to HfO₂, which should shift nothing, yet its vacuum step lies 0.26 ± 0.05 V from that of the stack with no layer, for an unknown cause. So the zero of these shifts is unsure by about that much, and those from the blank were mostly more negative than the measured ones. This layer's mean shift is negative from the blank and positive from the stack with no layer, so the calculation doesn't show which way it moves a threshold.", "threshold_shift_of_all_cells_V": {"mean": -0.026, "standard_error": 0.066, "cells": 124, "mean_from_the_stack_with_no_layer": 0.25}, "r2SCAN": {"vacuum_step_hafnia_less_silica_eV": -1.692, "slab_gap_eV": 3.103, "highest_filled_state_shares": {"O": 0.94, "Si": 0.0, "Hf": 0.03, "In": 0.02}, "lowest_empty_state_shares": {"O": 0.55, "Si": 0.03, "Hf": 0.04, "In": 0.38}, "threshold_shift_V": -0.203, "largest_force_left_eV_per_angstrom": 0.108, "dopants": {"In": {"effective_coordination_number": 4.7, "oxygen_bond_angstrom": 2.136, "share_of_its_oxygens_on_Si": 0.31, "share_of_its_oxygens_on_Hf": 0.62}}, "Si_O_Si_bridges": 44, "oxygens_on_one_Si": 8, "O_O_bonds": 0}, "structure_from_the_learned_potentials": {"cell_angstrom": [10.5, 10.5, 29.0], "elements": "O O O O Si Si O Si Si Si Si O O Si O O O O Si O O O Si O O O Si Si O Si Si Si Si O O O O Si O O O Si O Si O O O O Si O O O O O O Si Si O Si O O O O O Si O O O O Si O O Hf O O O O O O O O O O O O O O Hf O Hf O Hf O O Hf O O O O O Hf Hf O Hf O O O O O Hf O Hf Hf Hf O Hf O Hf O Hf O O O O O O Hf Hf Hf O Hf O O O Hf Hf Hf O O O O Hf Hf O O In O O In In O In In In In O O O O O O O In O", "tags": "11100110101111110100100100100100010101110111101110000011010011101010010111211112112221122211221212112121222222211222121212121112221211212112111211111111111111111111", "positions_angstrom": [[1.448, 3.108, 10.503], [2.058, 4.192, 13.895], [2.925, 6.046, 15.478], [1.158, 9.436, 7.298], [10.282, 9.322, 8.104], [7.445, 5.712, 12.154], [4.884, 0.305, 13.072], [3.871, 9.848, 6.612], [3.636, 3.89, 13.34], [7.702, 5.45, 6.563], [3.89, 0.224, 9.531], [4.675, 6.994, 11.149], [3.548, 3.016, 11.991], [0.016, 6.447, 12.109], [4.179, 7.951, 13.692], [8.527, 2.07, 12.466], [6.388, 6.367, 6.364], [1.755, 9.072, 11.822], [8.786, 3.986, 8.956], [4.925, 8.612, 6.442], [10.25, 4.556, 9.139], [4.45, 1.598, 8.933], [5.206, 7.167, 7.125], [9.885, 0.024, 11.506], [5.641, 7.363, 8.69], [8.546, 9.056, 5.524], [4.879, 6.809, 12.759], [4.771, 2.083, 7.42], [7.656, 3.997, 5.829], [1.171, 4.577, 9.864], [1.164, 9.407, 5.686], [3.706, 4.853, 8.02], [9.131, 0.048, 5.927], [4.814, 5.003, 9.257], [3.899, 6.18, 7.084], [8.089, 3.435, 10.272], [9.299, 10.493, 7.556], [7.425, 2.892, 11.632], [7.329, 10.251, 12.2], [9.062, 5.726, 12.423], [9.624, 7.906, 7.643], [0.295, 9.235, 11.196], [4.25, 5.348, 13.097], [8.788, 0.462, 12.591], [5.054, 10.128, 10.543], [0.422, 7.996, 5.278], [2.723, 0.79, 10.533], [6.504, 6.698, 13.061], [5.544, 6.323, 9.924], [3.931, 3.467, 7.188], [6.352, 2.299, 7.288], [4.395, 0.877, 6.377], [0.125, 0.099, 5.22], [2.744, 9.601, 5.427], [9.434, 0.166, 14.008], [2.302, 2.093, 11.436], [9.46, 7.758, 6.008], [10.0, 7.887, 11.634], [7.792, 2.586, 6.634], [8.871, 6.288, 5.787], [6.968, 4.189, 12.481], [6.172, 1.912, 11.341], [7.003, 6.027, 10.608], [8.246, 1.367, 5.645], [5.878, 0.367, 11.772], [8.867, 2.793, 7.845], [1.632, 1.444, 12.756], [2.251, 5.004, 8.719], [7.91, 5.144, 8.169], [1.603, 5.652, 14.598], [3.472, 9.816, 8.2], [0.285, 9.28, 9.594], [1.69, 2.412, 18.269], [0.329, 4.274, 18.033], [1.373, 9.448, 23.777], [2.964, 7.695, 17.967], [8.186, 7.878, 18.126], [5.831, 0.354, 18.663], [5.786, 7.994, 18.373], [6.616, 5.949, 23.78], [0.316, 7.464, 18.018], [0.27, 5.899, 20.022], [1.688, 7.697, 21.96], [9.431, 9.452, 23.727], [9.427, 5.957, 23.734], [5.282, 9.411, 16.148], [2.894, 0.629, 18.138], [5.468, 0.7, 23.348], [4.218, 4.207, 21.767], [8.06, 5.953, 22.258], [0.42, 0.842, 17.821], [4.271, 7.575, 19.597], [4.218, 0.7, 21.762], [6.944, 4.202, 21.964], [7.002, 6.164, 18.044], [6.943, 0.701, 21.964], [2.984, 6.021, 20.109], [4.174, 5.96, 23.725], [8.241, 5.968, 19.95], [1.006, 6.588, 13.406], [5.472, 4.201, 23.352], [4.201, 0.772, 19.677], [6.942, 7.701, 21.966], [4.417, 4.106, 19.62], [1.691, 0.7, 21.96], [9.47, 0.701, 21.774], [9.43, 2.451, 23.729], [6.617, 9.451, 23.78], [1.688, 4.204, 21.954], [2.806, 9.449, 22.244], [4.175, 9.452, 23.717], [9.649, 0.664, 19.589], [1.494, 9.508, 17.833], [0.225, 0.699, 23.355], [9.469, 4.204, 21.775], [5.468, 7.7, 23.352], [8.039, 4.02, 18.059], [0.226, 4.2, 23.355], [5.52, 5.766, 19.509], [0.223, 7.698, 23.358], [8.402, 9.482, 20.182], [1.372, 5.946, 23.778], [2.262, 2.836, 16.365], [1.373, 2.453, 23.771], [5.285, 3.389, 17.789], [0.237, 2.456, 19.797], [6.842, 2.229, 18.443], [2.808, 5.951, 22.247], [8.058, 9.451, 22.256], [4.175, 2.452, 23.716], [9.509, 4.162, 19.66], [6.617, 2.451, 23.776], [0.382, 9.453, 19.559], [3.453, 9.399, 20.113], [8.06, 2.451, 22.254], [9.53, 7.758, 19.67], [2.807, 2.452, 22.242], [5.549, 2.456, 20.036], [8.233, 2.403, 20.082], [9.47, 7.698, 21.774], [2.93, 4.397, 18.201], [1.569, 5.946, 18.546], [6.863, 9.514, 17.503], [4.217, 7.7, 21.764], [5.44, 5.952, 16.624], [9.62, 7.738, 16.197], [8.336, 6.055, 16.359], [2.883, 0.318, 14.99], [4.33, 7.594, 15.964], [4.923, 0.866, 15.195], [2.967, 2.468, 20.016], [8.761, 0.791, 15.826], [9.458, 4.325, 16.329], [2.971, 9.813, 13.183], [4.057, 4.269, 16.333], [0.402, 5.676, 15.663], [0.706, 9.122, 16.104], [8.311, 0.703, 18.022], [0.973, 5.668, 11.051], [8.184, 9.275, 15.997], [9.925, 2.511, 15.504], [6.665, 1.346, 16.25], [1.367, 1.896, 14.774], [4.413, 3.122, 14.556]]}, "structure_after_r2SCAN": {"cell_angstrom": [10.5, 10.5, 29.0], "elements": "O O O O Si Si O Si Si Si Si O O Si O O O O Si O O O Si O O O Si Si O Si Si Si Si O O O O Si O O O Si O Si O O O O Si O O O O O O Si Si O Si O O O O O Si O O O O Si O O Hf O O O O O O O O O O O O O O Hf O Hf O Hf O O Hf O O O O O Hf Hf O Hf O O O O O Hf O Hf Hf Hf O Hf O Hf O Hf O O O O O O Hf Hf Hf O Hf O O O Hf Hf Hf O O O O Hf Hf O O In O O In In O In In In In O O O O O O O In O", "tags": "11100110101111110100100100100100010101110111101110000011010011101010010111211112112221122211221212112121222222211222121212121112221211212112111211111111111111111111", "positions_angstrom": [[1.381, 2.902, 10.182], [1.698, 4.134, 13.769], [2.352, 5.877, 15.502], [1.158, 9.436, 7.298], [10.282, 9.322, 8.104], [7.333, 5.568, 12.144], [4.675, 0.209, 13.036], [3.871, 9.848, 6.612], [3.256, 3.762, 13.284], [7.702, 5.45, 6.563], [3.895, 0.207, 9.523], [4.581, 6.865, 11.139], [3.264, 2.901, 11.932], [-0.09, 6.248, 11.978], [3.974, 7.704, 13.653], [8.542, 1.9, 12.383], [6.388, 6.367, 6.364], [1.59, 8.828, 11.789], [8.786, 3.986, 8.956], [4.925, 8.612, 6.442], [10.225, 4.619, 9.109], [4.45, 1.598, 8.933], [5.206, 7.167, 7.125], [9.625, -0.397, 11.628], [5.641, 7.363, 8.69], [8.546, 9.056, 5.524], [4.722, 6.58, 12.744], [4.771, 2.083, 7.42], [7.656, 3.997, 5.829], [1.159, 4.457, 9.793], [1.164, 9.407, 5.686], [3.706, 4.853, 8.02], [9.131, 0.048, 5.927], [4.822, 4.969, 9.228], [3.899, 6.18, 7.084], [8.1, 3.386, 10.269], [9.299, 10.493, 7.556], [7.428, 2.762, 11.598], [7.16, 10.175, 12.45], [8.944, 5.612, 12.385], [9.624, 7.906, 7.643], [0.17, 9.011, 11.111], [4.051, 5.147, 13.083], [8.674, 0.302, 12.683], [5.05, 10.072, 10.529], [0.422, 7.996, 5.278], [2.695, 0.644, 10.54], [6.34, 6.48, 13.073], [5.506, 6.294, 9.906], [3.931, 3.467, 7.188], [6.352, 2.299, 7.288], [4.395, 0.877, 6.377], [0.125, 0.099, 5.22], [2.744, 9.601, 5.427], [9.402, 0.112, 14.118], [2.073, 1.956, 11.31], [9.46, 7.758, 6.008], [9.957, 7.555, 11.178], [7.792, 2.586, 6.634], [8.871, 6.288, 5.787], [6.936, 4.026, 12.479], [6.15, 1.801, 11.351], [6.934, 5.948, 10.61], [8.246, 1.367, 5.645], [5.774, 0.29, 11.829], [8.867, 2.793, 7.845], [1.165, 1.444, 12.513], [2.251, 5.004, 8.719], [7.91, 5.144, 8.169], [1.117, 5.504, 14.508], [3.472, 9.816, 8.2], [0.278, 9.436, 9.582], [0.953, 2.079, 18.042], [-0.414, 3.991, 17.88], [0.609, 9.117, 23.651], [2.264, 7.389, 17.889], [7.489, 7.568, 17.991], [5.104, 0.048, 18.556], [5.085, 7.716, 18.292], [5.851, 5.619, 23.654], [-0.392, 7.16, 17.925], [-0.469, 5.565, 19.901], [0.923, 7.367, 21.834], [8.666, 9.122, 23.601], [8.663, 5.626, 23.608], [4.699, 9.173, 16.057], [2.141, 0.302, 18.008], [4.704, 0.369, 23.222], [3.453, 3.876, 21.641], [7.295, 5.622, 22.132], [-0.359, 0.485, 17.58], [3.56, 7.247, 19.486], [3.453, 0.369, 21.636], [6.179, 3.871, 21.838], [6.323, 5.838, 17.94], [6.178, 0.37, 21.838], [2.252, 5.677, 19.983], [3.409, 5.629, 23.599], [7.503, 5.669, 19.846], [0.723, 6.57, 13.352], [4.707, 3.871, 23.226], [3.463, 0.455, 19.549], [6.177, 7.371, 21.84], [3.654, 3.773, 19.502], [0.926, 0.369, 21.834], [8.706, 0.371, 21.648], [8.665, 2.12, 23.603], [5.852, 9.121, 23.654], [0.924, 3.873, 21.828], [2.041, 9.118, 22.118], [3.41, 9.122, 23.591], [8.933, 0.34, 19.518], [0.827, 9.143, 17.756], [-0.539, 0.369, 23.229], [8.705, 3.873, 21.649], [4.703, 7.37, 23.226], [7.278, 3.767, 17.97], [-0.539, 3.87, 23.229], [4.77, 5.427, 19.348], [-0.541, 7.368, 23.232], [7.646, 9.144, 20.061], [0.608, 5.616, 23.652], [1.546, 2.448, 16.146], [0.608, 2.123, 23.645], [4.497, 3.013, 17.681], [-0.497, 2.125, 19.591], [6.112, 1.934, 18.333], [2.044, 5.621, 22.12], [7.293, 9.121, 22.13], [3.411, 2.122, 23.59], [8.766, 3.84, 19.52], [5.852, 2.12, 23.65], [-0.35, 9.152, 19.452], [2.698, 9.081, 19.982], [7.296, 2.12, 22.128], [8.795, 7.441, 19.556], [2.042, 2.122, 22.116], [4.805, 2.146, 19.938], [7.504, 2.106, 19.98], [8.706, 7.368, 21.648], [2.173, 4.06, 18.039], [0.837, 5.621, 18.432], [6.222, 9.239, 17.425], [3.453, 7.369, 21.638], [4.829, 5.641, 16.525], [8.999, 7.457, 16.055], [7.703, 5.8, 16.241], [2.456, 0.087, 14.732], [3.792, 7.348, 15.92], [4.4, 0.751, 15.156], [2.209, 2.144, 19.858], [8.401, 0.521, 15.975], [8.801, 4.104, 16.125], [2.917, 9.509, 13.045], [3.37, 4.012, 16.244], [-0.194, 5.423, 15.439], [0.167, 8.74, 15.998], [7.592, 0.384, 18.02], [0.978, 5.341, 11.148], [7.645, 9.086, 15.928], [9.272, 2.312, 15.419], [6.109, 1.11, 16.238], [0.708, 1.433, 14.532], [3.928, 2.933, 14.525]]}, "run_times": ["melt and quench of 2 cells with the learned potential PET-MAD, 64 runs (164 atoms): 2,241 to 4,167 s each on 4 vCPUs (AMD EPYC, Intel Xeon).", "r²SCAN relaxation, 127 runs (164 atoms): 98 to 1,196 s each on 16 vCPUs (AMD EPYC, Intel Xeon).", "HSE06 single point, 4 runs (164 atoms): 420 to 508 s each on 16 vCPUs (AMD EPYC)."]}